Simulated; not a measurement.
{"title": "The residual resistivity of Ir (fcc) with Ge on sites of Ir, 5.8 for each 100 of all its sites", "composition, at.%": {"Ir": 94.2, "Ge": 5.8}, "the perfect crystal": "Ir (fcc), Fm-3m (225)", "series": ["The residual resistivity of Ir (fcc) with Ge on sites of Ir", "The residual resistivity of Ir (fcc) with defects, about 6 for each 100 of all the crystal's sites", "The residual resistivity of metals with Ge on sites of the host, about 6 for each 100 of all the crystal's sites"], "method": "The Kubo–Greenwood formula, summed by our own script on the levels and velocities of plane-wave PAW DFT in VASP 6.6.1, in r²SCAN, PBEsol and LDA, all on structures that PBEsol relaxed at 400 eV on 2×2×2 k-points. Each method has one self-consistent run on each cell, on 8 other inequivalent k-points, at 400 eV, with a Gaussian smearing of 0.1 eV and the PBE PAW datasets Ge and Ir. The runs have no spin, and no moments were tried. A periodic cell conducts perfectly by itself, so each one's conductivity, as a mean over directions, was summed with an added scattering rate η of 0.1 to 0.5 eV (a Lorentzian's half width), and fitted to 1/(ρ + aη) + cη. The result is the cells' mean ρ, and the extrapolation is our own. The atoms are at rest, so it leaves out phonons, as well as grain boundaries, surfaces, spin–orbit coupling and localisation beyond the cell.", "structures found by": "Three supercells of different shapes each had 208 Ir sites. In each, 12 random Ir atoms were replaced by Ge. Each cell was shaken and relaxed on the learned potential PET-MAD, and PBEsol then relaxed its atoms and its cell. The disorder is frozen in, and wasn't annealed. We didn't calculate whether the crystal would hold so much, or would hold it in this form, so a real film may instead have other defects, clusters or a second phase.", "our tests": "We compared about 680 of our results with about 3 defects for each 100 sites, in PBEsol, with the dilute limit by another method and program, which they needn't match exactly. In hosts with ample carriers, about 530 defects with no spin gave a median of 0.99 times that limit, with four fifths between 0.78 and 1.22 times, and all between 0.3 and 2.5. Another 70 weak scatterers, whose limit is under 5 µΩ·cm, gave 0.8 to 2.3 times, and 34 that were run with spin 0.2 to 1.9. In semimetals and other hosts with few carriers, 46 gave 0.1 to 3.3 times. That leaves out the cases that we call unresolved and ten whose guests lay in another place, and no larger amount was compared. The functionals share these errors, so their spread is no bound on them.", "lab check": "This method narrowly passed its lab check on crystals. r²SCAN (or PBEsol, for three with moments) was off by a factor of 1.32 on average, where our limit for passing is 1.35, against the measured residual resistivities of 21 crystals with 2 to 26% of vacancies or solutes. It gave 0.6 to 1.3 times the measured value, but 3.5 times for one nitride whose perfect crystal is unstable. It put in the right order all ten pairs that differ only in amount, and whose measured values differ by over 20%. None had interstitials or exchanged atoms, and none was of NiAl, TiN, Ru, Mo, Rh or Ir.", "results": {"r²SCAN": {"the residual resistivity, in µΩ·cm": 25.6, "the same from each cell alone, µΩ·cm": [26.0, 26.1, 24.7], "the same from η of 0.2 to 0.6 eV, µΩ·cm": 26.4, "the same for the perfect crystal, which should give zero, µΩ·cm": 0.1, "states at the Fermi level, per eV and atom": 0.84, "the perfect crystal's states there": 0.81}, "PBEsol": {"the residual resistivity, in µΩ·cm": 25.4, "the same from each cell alone, µΩ·cm": [25.9, 25.7, 24.7], "the same from η of 0.2 to 0.6 eV, µΩ·cm": 26.1, "the same for the perfect crystal, which should give zero, µΩ·cm": 0.1, "states at the Fermi level, per eV and atom": 0.89, "the perfect crystal's states there": 0.84}, "LDA": {"the residual resistivity, in µΩ·cm": 25.2, "the same from each cell alone, µΩ·cm": [25.5, 25.5, 24.5], "the same from η of 0.2 to 0.6 eV, µΩ·cm": 25.9, "the same for the perfect crystal, which should give zero, µΩ·cm": 0.1, "states at the Fermi level, per eV and atom": 0.89, "the perfect crystal's states there": 0.84}}, "the methods' range, as % of their mean": 2, "the resistivity over the number of defects for each 100 of all the sites, µΩ·cm": {"r²SCAN": 4.4, "PBEsol": 4.4, "LDA": 4.4}, "each element's rough share of the states at the Fermi level within the atoms' spheres, in r²SCAN, %": {"Ir": 99, "Ge": 1}, "the relaxed cells, in PBEsol": {"density, g/cm³": 21.8, "the perfect crystal's density, g/cm³": 22.6, "swelling over the perfect crystal with as many sites, % by volume (unsure by 0.5 points or more)": 0.2, "the largest principal strain of any cell against the perfect crystal, at equal volumes, % (unsure by up to 2 points)": 0.1, "rms move of the atoms from their sites, Å": 0.03, "shortest and typical distance from an atom of the first element to the nearest of the second, Å": {"Ge–Ge": [2.91, 3.5], "Ge–Ir": [2.57, 2.66], "Ir–Ir": [2.65, 2.69]}}, "the first cell": {"vectors, Å": [[3.838, -9.587, 9.599], [3.829, -7.668, -11.513], [13.43, 5.757, 0.006]], "atoms, Å": [["Ge", 17.27, -11.51, -1.9], ["Ge", 9.6, -7.68, -5.76], ["Ge", 11.45, -11.42, -0.11], ["Ge", 15.35, -7.66, -0.01], ["Ge", 13.54, -11.42, 1.99], ["Ge", 7.6, -3.94, -7.6], ["Ge", 5.73, -9.58, -3.84], ["Ge", 15.35, 0.0, -3.82], ["Ge", 15.33, 0.01, 0.0], ["Ge", 7.68, -1.91, -1.91], ["Ge", 7.61, -3.83, 3.77], ["Ge", 9.67, -3.84, 5.85], ["Ir", 17.25, -3.83, -9.59], ["Ir", 17.25, -5.76, -7.67], ["Ir", 17.28, -7.65, -5.76], ["Ir", 15.36, -11.51, -3.83], ["Ir", 17.27, -9.56, -3.84], ["Ir", 19.19, -7.66, -3.83], ["Ir", 15.33, -13.43, -1.9], ["Ir", 19.18, -9.58, -1.91], ["Ir", 11.5, -5.74, -9.59], ["Ir", 13.42, -3.84, -9.58], ["Ir", 15.35, -1.91, -9.58], ["Ir", 9.57, -9.58, -7.69], ["Ir", 11.51, -7.69, -7.68], ["Ir", 13.42, -5.76, -7.67], ["Ir", 15.34, -3.84, -7.69], ["Ir", 9.59, -11.5, -5.74], ["Ir", 11.53, -9.62, -5.77], ["Ir", 13.42, -7.67, -5.77], ["Ir", 15.34, -5.74, -5.74], ["Ir", 17.26, -3.84, -5.76], ["Ir", 9.6, -13.43, -3.84], ["Ir", 11.51, -11.5, -3.82], ["Ir", 13.43, -9.57, -3.82], ["Ir", 15.34, -7.67, -3.83], ["Ir", 17.26, -5.75, -3.83], ["Ir", 9.57, -15.34, -1.91], ["Ir", 11.5, -13.44, -1.92], ["Ir", 13.45, -11.5, -1.92], ["Ir", 15.35, -9.58, -1.93], ["Ir", 17.26, -7.67, -1.91], ["Ir", 15.35, -11.48, -0.01], ["Ir", 17.27, -9.58, 0.02], ["Ir", 19.18, -7.67, 0.02], ["Ir", 5.73, -7.67, -9.6], ["Ir", 7.65, -5.75, -9.6], ["Ir", 9.41, -3.64, -9.42], ["Ir", 5.76, -9.58, -7.67], ["Ir", 7.66, -7.64, -7.67], ["Ir", 9.61, -5.75, -7.68], ["Ir", 11.51, -3.86, -7.68], ["Ir", 13.41, -1.91, -7.67], ["Ir", 15.34, 0.01, -7.66], ["Ir", 5.75, -11.52, -5.77], ["Ir", 7.67, -9.6, -5.77], ["Ir", 11.51, -5.75, -5.75], ["Ir", 13.43, -3.84, -5.76], ["Ir", 15.33, -1.93, -5.76], ["Ir", 7.65, -11.49, -3.85], ["Ir", 9.58, -9.58, -3.85], ["Ir", 11.49, -7.66, -3.86], ["Ir", 13.43, -5.75, -3.83], ["Ir", 15.35, -3.83, -3.84], ["Ir", 7.66, -13.42, -1.93], ["Ir", 9.56, -11.51, -1.92], ["Ir", 11.5, -9.57, -1.94], ["Ir", 13.43, -7.64, -1.92], ["Ir", 15.35, -5.73, -1.92], ["Ir", 17.26, -3.83, -1.9], ["Ir", 7.65, -15.35, 0.01], ["Ir", 9.55, -13.43, -0.01], ["Ir", 13.47, -9.52, -0.02], ["Ir", 17.27, -5.74, 0.01], ["Ir", 15.37, -9.57, 1.94], ["Ir", 17.29, -7.65, 1.95], ["Ir", 3.82, -7.68, -7.66], ["Ir", 5.75, -5.76, -7.68], ["Ir", 5.75, -7.69, -5.76], ["Ir", 7.65, -5.78, -5.73], ["Ir", 9.59, -3.85, -5.74], ["Ir", 11.53, -1.92, -5.74], ["Ir", 13.43, 0.01, -5.75], ["Ir", 7.65, -7.67, -3.81], ["Ir", 9.59, -5.74, -3.82], ["Ir", 11.51, -3.84, -3.83], ["Ir", 13.44, -1.91, -3.82], ["Ir", 5.76, -11.51, -1.92], ["Ir", 7.68, -9.57, -1.91], ["Ir", 9.59, -7.66, -1.93], ["Ir", 11.52, -5.78, -1.92], ["Ir", 13.41, -3.83, -1.91], ["Ir", 15.34, -1.93, -1.91], ["Ir", 7.68, -11.5, 0.0], ["Ir", 9.58, -9.56, 0.01], ["Ir", 11.52, -7.68, 0.01], ["Ir", 13.43, -5.75, 0.01], ["Ir", 15.33, -3.84, 0.03], ["Ir", 7.68, -13.43, 1.92], ["Ir", 9.62, -11.54, 1.91], ["Ir", 11.55, -9.65, 1.88], ["Ir", 13.42, -7.67, 1.93], ["Ir", 15.35, -5.74, 1.93], ["Ir", 17.27, -3.83, 1.93], ["Ir", 13.43, -9.54, 3.88], ["Ir", 15.35, -7.66, 3.84], ["Ir", 17.26, -5.75, 3.84], ["Ir", 3.83, -5.76, -5.76], ["Ir", 5.72, -3.83, -5.72], ["Ir", 7.69, -1.93, -5.75], ["Ir", 3.82, -7.66, -3.83], ["Ir", 5.74, -5.76, -3.84], ["Ir", 7.66, -3.84, -3.84], ["Ir", 9.59, -1.92, -3.85], ["Ir", 11.51, 0.01, -3.84], ["Ir", 13.43, 1.92, -3.83], ["Ir", 5.74, -7.66, -1.9], ["Ir", 7.66, -5.74, -1.91], ["Ir", 9.59, -3.83, -1.91], ["Ir", 11.51, -1.91, -1.92], ["Ir", 13.4, 0.01, -1.91], ["Ir", 5.76, -9.6, 0.0], ["Ir", 7.66, -7.67, -0.01], ["Ir", 9.6, -5.75, 0.0], ["Ir", 11.5, -3.83, 0.0], ["Ir", 13.42, -1.92, 0.0], ["Ir", 5.77, -11.5, 1.92], ["Ir", 7.68, -9.58, 1.93], ["Ir", 9.6, -7.67, 1.92], ["Ir", 11.51, -5.76, 1.94], ["Ir", 13.43, -3.84, 1.92], ["Ir", 15.34, -1.92, 1.94], ["Ir", 7.68, -11.5, 3.84], ["Ir", 9.61, -9.59, 3.83], ["Ir", 11.51, -7.67, 3.84], ["Ir", 13.43, -5.75, 3.85], ["Ir", 15.35, -3.83, 3.86], ["Ir", 13.44, -7.67, 5.77], ["Ir", 15.34, -5.73, 5.77], ["Ir", 17.28, -3.83, 5.76], ["Ir", 1.92, -3.83, -5.75], ["Ir", 3.82, -3.84, -3.83], ["Ir", 5.75, -1.9, -3.82], ["Ir", 7.66, 0.0, -3.83], ["Ir", 3.83, -5.75, -1.91], ["Ir", 5.74, -3.84, -1.91], ["Ir", 9.61, 0.01, -1.91], ["Ir", 11.53, 1.93, -1.91], ["Ir", 13.42, 3.83, -1.92], ["Ir", 3.84, -7.68, 0.0], ["Ir", 5.75, -5.75, 0.02], ["Ir", 7.68, -3.84, 0.02], ["Ir", 9.61, -1.93, 0.0], ["Ir", 11.51, 0.01, 0.02], ["Ir", 13.44, 1.91, 0.01], ["Ir", 5.76, -7.68, 1.93], ["Ir", 7.67, -5.78, 1.91], ["Ir", 9.59, -3.84, 1.93], ["Ir", 11.51, -1.91, 1.94], ["Ir", 13.43, 0.0, 1.93], ["Ir", 5.75, -9.59, 3.85], ["Ir", 7.68, -7.66, 3.84], ["Ir", 9.58, -5.74, 3.85], ["Ir", 11.51, -3.83, 3.84], ["Ir", 13.41, -1.91, 3.84], ["Ir", 15.36, -0.01, 3.82], ["Ir", 5.77, -11.5, 5.75], ["Ir", 7.68, -9.57, 5.76], ["Ir", 9.6, -7.66, 5.75], ["Ir", 11.52, -5.77, 5.77], ["Ir", 13.42, -3.83, 5.77], ["Ir", 15.35, -1.92, 5.75], ["Ir", 11.52, -7.69, 7.69], ["Ir", 13.42, -5.77, 7.68], ["Ir", 15.35, -3.82, 7.68], ["Ir", 1.93, -3.8, -1.92], ["Ir", 3.85, -1.91, -1.91], ["Ir", 5.74, 0.03, -1.91], ["Ir", 3.82, -3.84, -0.01], ["Ir", 5.75, -1.91, 0.0], ["Ir", 7.67, 0.01, 0.0], ["Ir", 9.59, 1.92, 0.01], ["Ir", 11.5, 3.85, 0.0], ["Ir", 3.84, -5.76, 1.92], ["Ir", 5.74, -3.85, 1.9], ["Ir", 7.67, -1.9, 1.9], ["Ir", 9.6, 0.01, 1.9], ["Ir", 11.51, 1.93, 1.92], ["Ir", 3.83, -7.68, 3.83], ["Ir", 5.74, -5.76, 3.84], ["Ir", 9.59, -1.91, 3.84], ["Ir", 11.5, 0.01, 3.85], ["Ir", 5.75, -7.67, 5.75], ["Ir", 7.68, -5.74, 5.75], ["Ir", 11.52, -1.9, 5.76], ["Ir", 5.75, -9.6, 7.67], ["Ir", 7.65, -7.66, 7.68], ["Ir", 9.6, -5.78, 7.7], ["Ir", 1.91, -1.92, 0.01], ["Ir", 3.84, 0.01, 0.0], ["Ir", 5.75, 1.93, 0.03], ["Ir", 1.92, -3.82, 1.93], ["Ir", 3.83, -1.91, 1.93], ["Ir", 5.75, 0.01, 1.91], ["Ir", 3.85, -3.84, 3.83], ["Ir", 3.84, -5.76, 5.76], ["Ir", 3.84, -7.67, 7.68], ["Ir", 17.27, -3.83, 9.6]]}, "run_times": ["relaxations with the learned potential PET-MAD, and not DFT, 4 runs (208 atoms): 30 to 35 s each on 4 vCPUs (AMD EPYC).", "PBEsol relaxation, in VASP, 4 runs (208 atoms): 1,807 to 4,609 s each on 32 vCPUs (AMD EPYC, Intel Xeon).", "r²SCAN single point with optical matrix elements, in VASP, 6 runs (208 atoms): 3,081 to 7,020 s each on 32 vCPUs (AMD EPYC, Intel Xeon).", "PBEsol single point with optical matrix elements, in VASP, 6 runs (208 atoms): 2,370 to 5,374 s each on 32 vCPUs (AMD EPYC, Intel Xeon).", "LDA single point with optical matrix elements, in VASP, 6 runs (208 atoms): 1,721 to 6,315 s each on 32 vCPUs (AMD EPYC, Intel Xeon)."]}